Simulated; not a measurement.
{"material": "amorphous Al₀.₆Dy₀.₄O₁.₅ on GaN", "family": "amorphous insulators on GaN and silicon carbide", "design": {"channel": "GaN", "host": "Al", "guest": "Dy", "share": 0.4, "nitrogen": 0}, "what": "one periodic stack of amorphous Al₀.₆Dy₀.₄O₁.₅ and GaN(0001), with two interfaces", "formula": "Al29Dy19Ga120H18N120O81", "method": "Quenched from the melt with the learned potential PET-MAD, and partly relaxed in r²SCAN (our DFT code) with the channel's inner planes held. The barriers use this stack's line-up, HSE06 edges for the channel, and dielectric-dependent PBE0 edges for the vibrating glass. The channel is two mirrored halves, whose backs are capped with hydrogen and face each other across a gap.", "check_against_measurements": {"summary": "Barriers for holes were compared with 18 photoemission values from three groups, mostly of simple oxides on GaN. A change of insulator within one group's values was 0.63 eV off, against 1.03 eV for predicting no change, but among the metal oxides alone it was hardly better than predicting no change. Barriers for electrons failed the same check (1.6 eV off, no better than no change), and oxynitrides, the interface's own dipole and the other properties are unchecked.", "properties": {"barrier for holes": {"bar": "missed, with an error in a change of 0.63 eV, where 0.5 was allowed and predicting no change gives 1.03", "least_change_taken_as_resolved": "0.65 eV"}}, "failed": {"barrier for electrons": "an error in a change of 1.63 eV, against a bar of 0.50 and 1.60 for predicting no change"}}, "known_limit": "Against 12 measured cases on GaN and SiC, ten of this method's conduction edges were within about 0.8 eV, as often high as low. MgO's was about 3 eV too low, and that of an oxide of Al and Ti 1.5 eV too high. So a change in the barrier for electrons between insulators was no better than predicting none. Where our DFT code holds a lanthanide's 4f shell in the core, it uses pslibrary's PAW files with an added f projector. That projector was set by agreement with VASP, so a repeat in VASP isn't wholly independent.", "caveats": ["The learned potential treated Dy as Y. DFT has Dy with its 4f shell in the core, so the edges leave out any 4f levels.", "By our own rule, a cell is partly crystallised if its cations' strongest Bragg peak is over half a perfect crystal's. Glassy ones have 0.15 to 0.4 of it, and some lie between.", "The hybrid's gaps of these glasses can miss those of real films by about 2 eV either way. Silica's is 9.9 eV against a measured 8.9 (Afanas'ev and Stesmans, 2000), and MgO's barriers on GaN are 2.3 eV for holes and 0.1 for electrons, against a measured 1.2 and 2.8 (Supardan and colleagues, 2019)."], "against_photoemission": "This very pair wasn't compared. In the check's Al₂O₃ on GaN, the insulator's conduction edge over the channel's valence edge is 0.13 eV above the median of 3 series of measurements (whose values span 0.8 eV), and the barrier for holes is within 0.1 eV of the median of 2 series of measurements (whose values span 0.8 eV). In the check's Al₀.₆₄Ti₀.₃₆O₁.₆₈ on GaN, the insulator's conduction edge over the channel's valence edge is 1.55 eV above one group's measured value, and the barrier for holes is 0.66 eV above one group's measured value. This design may miss by another amount.", "quench_ps": 13.8, "partly_crystallised": false, "strongest_bragg_peak_of_the_cations": 0.167, "barriers_ev": {"electrons": 2.758, "holes": 0.614}, "r2scan_gap_at_one_k_point_ev": 1.593, "largest_force_left_ev_angstrom": 0.652, "structure_from_learned_potential": {"lattice_angstrom": [[9.567, 5.524, 0.0], [-9.567, 5.524, 0.0], [0.0, 0.0, 47.275]], "sites_fractional": [["Ga", 0.997, 0.4986, 0.5909], ["Ga", 0.1678, 0.835, 0.5921], ["Ga", 0.0069, 0.9977, 0.5935], ["Ga", 0.1684, 0.332, 0.5963], ["Ga", 0.3323, 0.6621, 0.5954], ["Ga", 0.3369, 0.176, 0.5938], ["Ga", 0.5075, 0.5042, 0.5913], ["Ga", 0.6674, 0.8323, 0.5929], ["Ga", 0.4963, 0.9899, 0.5969], ["Ga", 0.6618, 0.3286, 0.5925], ["Ga", 0.8344, 0.6656, 0.5933], ["Ga", 0.833, 0.1656, 0.5878], ["N", 0.1681, 0.6644, 0.5796], ["N", 0.3372, 0.0047, 0.5812], ["N", 0.1668, 0.1677, 0.5803], ["N", 0.333, 0.4975, 0.5807], ["N", 0.4985, 0.8281, 0.5809], ["N", 0.5032, 0.3361, 0.5781], ["N", 0.674, 0.6723, 0.5785], ["N", 0.8366, 0.0004, 0.5804], ["N", 0.6627, 0.1595, 0.5804], ["N", 0.8298, 0.497, 0.5792], ["N", 0.9994, 0.8296, 0.579], ["N", 0.0016, 0.332, 0.5805], ["Ga", 0.1679, 0.667, 0.5385], ["Ga", 0.3345, 0.0013, 0.5393], ["Ga", 0.1672, 0.1673, 0.539], ["Ga", 0.3329, 0.5, 0.5392], ["Ga", 0.4992, 0.8325, 0.5392], ["Ga", 0.5001, 0.3335, 0.5378], ["Ga", 0.6679, 0.6674, 0.5379], ["Ga", 0.8339, 0.9985, 0.5381], ["Ga", 0.6642, 0.1653, 0.5383], ["Ga", 0.8324, 0.5001, 0.5381], ["Ga", 0.9996, 0.8323, 0.5382], ["Ga", 0.0021, 0.3342, 0.538], ["N", 0.0, 0.5, 0.525], ["N", 0.1667, 0.8333, 0.525], ["N", 0.0, 0.0, 0.525], ["N", 0.1667, 0.3333, 0.525], ["N", 0.3333, 0.6667, 0.525], ["N", 0.3333, 0.1667, 0.525], ["N", 0.5, 0.5, 0.525], ["N", 0.6667, 0.8333, 0.525], ["N", 0.5, 0.0, 0.525], ["N", 0.6667, 0.3333, 0.525], ["N", 0.8333, 0.6667, 0.525], ["N", 0.8333, 0.1667, 0.525], ["Ga", 0.0, 0.5, 0.4836], ["Ga", 0.1667, 0.8333, 0.4836], ["Ga", 0.0, 0.0, 0.4836], ["Ga", 0.1667, 0.3333, 0.4836], ["Ga", 0.3333, 0.6667, 0.4836], ["Ga", 0.3333, 0.1667, 0.4836], ["Ga", 0.5, 0.5, 0.4836], ["Ga", 0.6667, 0.8333, 0.4836], ["Ga", 0.5, 0.0, 0.4836], ["Ga", 0.6667, 0.3333, 0.4836], ["Ga", 0.8333, 0.6667, 0.4836], ["Ga", 0.8333, 0.1667, 0.4836], ["N", 0.1667, 0.6667, 0.4701], ["N", 0.3333, 1.0, 0.4701], ["N", 0.1667, 0.1667, 0.4701], ["N", 0.3333, 0.5, 0.4701], ["N", 0.5, 0.8333, 0.4701], ["N", 0.5, 0.3333, 0.4701], ["N", 0.6667, 0.6667, 0.4701], ["N", 0.8333, 1.0, 0.4701], ["N", 0.6667, 0.1667, 0.4701], ["N", 0.8333, 0.5, 0.4701], ["N", 0.0, 0.8333, 0.4701], ["N", 1.0, 0.3333, 0.4701], ["Ga", 0.1667, 0.6667, 0.4287], ["Ga", 0.3333, 1.0, 0.4287], ["Ga", 0.1667, 0.1667, 0.4287], ["Ga", 0.3333, 0.5, 0.4287], ["Ga", 0.5, 0.8333, 0.4287], ["Ga", 0.5, 0.3333, 0.4287], ["Ga", 0.6667, 0.6667, 0.4287], ["Ga", 0.8333, 1.0, 0.4287], ["Ga", 0.6667, 0.1667, 0.4287], ["Ga", 0.8333, 0.5, 0.4287], ["Ga", 0.0, 0.8333, 0.4287], ["Ga", 1.0, 0.3333, 0.4287], ["N", 0.0, 0.5, 0.4151], ["N", 0.1667, 0.8333, 0.4151], ["N", 0.0, 0.0, 0.4151], ["N", 0.1667, 0.3333, 0.4151], ["N", 0.3333, 0.6667, 0.4151], ["N", 0.3333, 0.1667, 0.4151], ["N", 0.5, 0.5, 0.4151], ["N", 0.6667, 0.8333, 0.4151], ["N", 0.5, 0.0, 0.4151], ["N", 0.6667, 0.3333, 0.4151], ["N", 0.8333, 0.6667, 0.4151], ["N", 0.8333, 0.1667, 0.4151], ["Ga", 0.0, 0.5, 0.3737], ["Ga", 0.1667, 0.8333, 0.3737], ["Ga", 0.0, 0.0, 0.3737], ["Ga", 0.1667, 0.3333, 0.3737], ["Ga", 0.3333, 0.6667, 0.3737], ["Ga", 0.3333, 0.1667, 0.3737], ["Ga", 0.5, 0.5, 0.3737], ["Ga", 0.6667, 0.8333, 0.3737], ["Ga", 0.5, 0.0, 0.3737], ["Ga", 0.6667, 0.3333, 0.3737], ["Ga", 0.8333, 0.6667, 0.3737], ["Ga", 0.8333, 0.1667, 0.3737], ["N", 0.1667, 0.6667, 0.3602], ["N", 0.3333, 1.0, 0.3602], ["N", 0.1667, 0.1667, 0.3602], ["N", 0.3333, 0.5, 0.3602], ["N", 0.5, 0.8333, 0.3602], ["N", 0.5, 0.3333, 0.3602], ["N", 0.6667, 0.6667, 0.3602], ["N", 0.8333, 1.0, 0.3602], ["N", 0.6667, 0.1667, 0.3602], ["N", 0.8333, 0.5, 0.3602], ["N", 0.0, 0.8333, 0.3602], ["N", 1.0, 0.3333, 0.3602], ["H", 0.3333, 1.0, 0.3386], ["H", 0.1667, 0.1667, 0.3386], ["H", 0.3333, 0.5, 0.3386], ["H", 0.5, 0.8333, 0.3386], ["H", 0.6667, 0.6667, 0.3386], ["H", 0.6667, 0.1667, 0.3386], ["H", 0.8333, 0.5, 0.3386], ["H", 0.0, 0.8333, 0.3386], ["H", 1.0, 0.3333, 0.3386], ["Ga", 0.0041, 0.5056, 0.0011], ["Ga", 0.1766, 0.8363, 1.0], ["Ga", 0.0072, 0.0014, 0.9965], ["Ga", 0.1664, 0.3338, 0.0015], ["Ga", 0.3367, 0.6667, 0.0023], ["Ga", 0.3362, 0.1682, 0.0012], ["Ga", 0.4962, 0.4972, 0.0005], ["Ga", 0.6706, 0.8351, 0.0079], ["Ga", 0.5068, 0.0074, 0.0036], ["Ga", 0.6714, 0.3405, 0.9997], ["Ga", 0.8392, 0.6684, 0.9971], ["Ga", 0.8382, 0.1728, 0.9967], ["N", 0.1731, 0.6704, 0.0146], ["N", 0.3368, 0.0023, 0.0149], ["N", 0.1674, 0.1653, 0.0134], ["N", 0.3342, 0.501, 0.0149], ["N", 0.5043, 0.8373, 0.015], ["N", 0.5028, 0.336, 0.0142], ["N", 0.6699, 0.6663, 0.0125], ["N", 0.8388, 0.004, 0.0119], ["N", 0.6752, 0.174, 0.0133], ["N", 0.8354, 0.5046, 0.0136], ["N", 0.0054, 0.8345, 0.0116], ["N", 0.9989, 0.3348, 0.0138], ["Ga", 0.1669, 0.6671, 0.0555], ["Ga", 0.3326, 0.0, 0.0557], ["Ga", 0.1667, 0.166, 0.0547], ["Ga", 0.3332, 0.4996, 0.0556], ["Ga", 0.499, 0.8336, 0.0566], ["Ga", 0.5005, 0.3332, 0.0551], ["Ga", 0.6675, 0.6643, 0.0553], ["Ga", 0.8372, 0.0038, 0.0548], ["Ga", 0.6694, 0.1691, 0.0548], ["Ga", 0.8334, 0.5006, 0.0547], ["Ga", 0.0006, 0.8335, 0.0537], ["Ga", 0.9995, 0.3335, 0.0548], ["N", 0.0, 0.5, 0.0685], ["N", 0.1667, 0.8333, 0.0685], ["N", 0.0, 0.0, 0.0685], ["N", 0.1667, 0.3333, 0.0685], ["N", 0.3333, 0.6667, 0.0685], ["N", 0.3333, 0.1667, 0.0685], ["N", 0.5, 0.5, 0.0685], ["N", 0.6667, 0.8333, 0.0685], ["N", 0.5, 0.0, 0.0685], ["N", 0.6667, 0.3333, 0.0685], ["N", 0.8333, 0.6667, 0.0685], ["N", 0.8333, 0.1667, 0.0685], ["Ga", 0.0, 0.5, 0.1099], ["Ga", 0.1667, 0.8333, 0.1099], ["Ga", 0.0, 0.0, 0.1099], ["Ga", 0.1667, 0.3333, 0.1099], ["Ga", 0.3333, 0.6667, 0.1099], ["Ga", 0.3333, 0.1667, 0.1099], ["Ga", 0.5, 0.5, 0.1099], ["Ga", 0.6667, 0.8333, 0.1099], ["Ga", 0.5, 0.0, 0.1099], ["Ga", 0.6667, 0.3333, 0.1099], ["Ga", 0.8333, 0.6667, 0.1099], ["Ga", 0.8333, 0.1667, 0.1099], ["N", 0.1667, 0.6667, 0.1234], ["N", 0.3333, 1.0, 0.1234], ["N", 0.1667, 0.1667, 0.1234], ["N", 0.3333, 0.5, 0.1234], ["N", 0.5, 0.8333, 0.1234], ["N", 0.5, 0.3333, 0.1234], ["N", 0.6667, 0.6667, 0.1234], ["N", 0.8333, 1.0, 0.1234], ["N", 0.6667, 0.1667, 0.1234], ["N", 0.8333, 0.5, 0.1234], ["N", 0.0, 0.8333, 0.1234], ["N", 1.0, 0.3333, 0.1234], ["Ga", 0.1667, 0.6667, 0.1648], ["Ga", 0.3333, 1.0, 0.1648], ["Ga", 0.1667, 0.1667, 0.1648], ["Ga", 0.3333, 0.5, 0.1648], ["Ga", 0.5, 0.8333, 0.1648], ["Ga", 0.5, 0.3333, 0.1648], ["Ga", 0.6667, 0.6667, 0.1648], ["Ga", 0.8333, 1.0, 0.1648], ["Ga", 0.6667, 0.1667, 0.1648], ["Ga", 0.8333, 0.5, 0.1648], ["Ga", 0.0, 0.8333, 0.1648], ["Ga", 1.0, 0.3333, 0.1648], ["N", 0.0, 0.5, 0.1784], ["N", 0.1667, 0.8333, 0.1784], ["N", 0.0, 0.0, 0.1784], ["N", 0.1667, 0.3333, 0.1784], ["N", 0.3333, 0.6667, 0.1784], ["N", 0.3333, 0.1667, 0.1784], ["N", 0.5, 0.5, 0.1784], ["N", 0.6667, 0.8333, 0.1784], ["N", 0.5, 0.0, 0.1784], ["N", 0.6667, 0.3333, 0.1784], ["N", 0.8333, 0.6667, 0.1784], ["N", 0.8333, 0.1667, 0.1784], ["Ga", 0.0, 0.5, 0.2197], ["Ga", 0.1667, 0.8333, 0.2197], ["Ga", 0.0, 0.0, 0.2197], ["Ga", 0.1667, 0.3333, 0.2197], ["Ga", 0.3333, 0.6667, 0.2197], ["Ga", 0.3333, 0.1667, 0.2197], ["Ga", 0.5, 0.5, 0.2197], ["Ga", 0.6667, 0.8333, 0.2197], ["Ga", 0.5, 0.0, 0.2197], ["Ga", 0.6667, 0.3333, 0.2197], ["Ga", 0.8333, 0.6667, 0.2197], ["Ga", 0.8333, 0.1667, 0.2197], ["N", 0.1667, 0.6667, 0.2333], ["N", 0.3333, 1.0, 0.2333], ["N", 0.1667, 0.1667, 0.2333], ["N", 0.3333, 0.5, 0.2333], ["N", 0.5, 0.8333, 0.2333], ["N", 0.5, 0.3333, 0.2333], ["N", 0.6667, 0.6667, 0.2333], ["N", 0.8333, 1.0, 0.2333], ["N", 0.6667, 0.1667, 0.2333], ["N", 0.8333, 0.5, 0.2333], ["N", 0.0, 0.8333, 0.2333], ["N", 1.0, 0.3333, 0.2333], ["H", 0.3333, 1.0, 0.2549], ["H", 0.1667, 0.1667, 0.2549], ["H", 0.3333, 0.5, 0.2549], ["H", 0.5, 0.8333, 0.2549], ["H", 0.6667, 0.6667, 0.2549], ["H", 0.6667, 0.1667, 0.2549], ["H", 0.8333, 0.5, 0.2549], ["H", 0.0, 0.8333, 0.2549], ["H", 1.0, 0.3333, 0.2549], ["O", 0.4102, 0.846, 0.9145], ["O", 0.0027, 0.5353, 0.7274], ["O", 0.7528, 0.5309, 0.7408], ["Dy", 0.1826, 0.3477, 0.7928], ["Dy", 0.7296, 0.4844, 0.8447], ["Al", 0.9167, 0.3425, 0.8394], ["Al", 0.3028, 0.5169, 0.8809], ["O", 0.137, 0.1393, 0.7983], ["O", 0.6389, 0.9226, 0.7023], ["O", 0.0631, 0.407, 0.685], ["Dy", 0.1918, 0.4786, 0.728], ["Al", 0.5617, 0.1487, 0.8471], ["O", 0.4588, 0.3526, 0.9129], ["Al", 0.7468, 0.0093, 0.8597], ["O", 0.9791, 0.7991, 0.7166], ["O", 0.0481, 0.3098, 0.7553], ["O", 0.3564, 0.5612, 0.8085], ["Al", 0.3987, 0.7738, 0.7429], ["Al", 0.3096, 0.9538, 0.8113], ["O", 0.5259, 0.2207, 0.7546], ["O", 0.4817, 0.6339, 0.8717], ["O", 0.048, 0.0384, 0.8608], ["O", 0.49, 0.0816, 0.8136], ["O", 0.2864, 0.4925, 0.9185], ["O", 0.4515, 0.9555, 0.7388], ["Al", 0.9373, 0.6459, 0.7359], ["O", 0.5972, 0.6951, 0.9259], ["O", 0.7653, 0.4732, 0.799], ["O", 0.5151, 0.1438, 0.9143], ["O", 0.7235, 0.6111, 0.8863], ["O", 0.9981, 0.9679, 0.6313], ["O", 0.7355, 0.2729, 0.8337], ["Al", 0.2728, 0.1668, 0.7001], ["O", 0.4935, 0.9725, 0.6354], ["Al", 0.6449, 0.7181, 0.8891], ["Al", 0.0643, 0.2724, 0.6657], ["O", 0.2135, 0.8306, 0.961], ["O", 0.1856, 0.959, 0.8338], ["Dy", 0.6829, 0.2381, 0.7857], ["Dy", 0.7586, 0.8185, 0.7175], ["O", 0.0283, 0.1931, 0.9105], ["O", 0.1527, 0.8095, 0.63], ["Al", 0.0611, 0.1944, 0.8733], ["Al", 0.882, 0.1634, 0.7532], ["O", 0.0316, 0.4074, 0.811], ["Al", 0.6846, 0.6828, 0.6497], ["O", 0.648, 0.3329, 0.9607], ["O", 0.0043, 0.9964, 0.9578], ["O", 0.3525, 0.164, 0.9623], ["Al", 0.3743, 0.8483, 0.9494], ["Dy", 0.6364, 0.341, 0.7158], ["Al", 0.428, 0.601, 0.941], ["O", 0.2541, 0.9574, 0.7771], ["O", 0.9826, 0.5088, 0.6303], ["O", 0.1636, 0.3363, 0.9635], ["O", 0.5396, 0.5477, 0.6286], ["Dy", 0.6483, 0.5154, 0.9315], ["O", 0.6198, 0.6064, 0.7949], ["O", 0.5011, 0.0132, 0.9641], ["O", 0.8143, 0.4578, 0.6808], ["Dy", 0.3825, 0.4025, 0.6579], ["Dy", 0.0417, 0.9391, 0.7618], ["O", 0.5746, 0.1416, 0.6935], ["O", 0.9232, 0.8884, 0.8057], ["Al", 0.1468, 0.657, 0.6423], ["O", 0.19, 0.2595, 0.688], ["O", 0.7516, 0.1932, 0.7369], ["O", 0.9764, 0.6989, 0.7719], ["Dy", 0.7387, 0.8859, 0.7897], ["O", 0.7908, 0.1114, 0.7862], ["Al", 0.1852, 0.9702, 0.872], ["Dy", 0.2513, 0.2491, 0.933], ["Dy", 0.4808, 0.7858, 0.6709], ["Al", 0.4782, 0.993, 0.8946], ["O", 0.2757, 0.784, 0.8175], ["O", 0.5622, 0.6401, 0.6779], ["O", 0.5298, 0.7613, 0.7632], ["O", 0.3619, 0.6912, 0.7089], ["O", 0.6705, 0.3245, 0.6312], ["O", 0.1746, 0.3436, 0.635], ["Al", 0.8138, 0.4755, 0.6442], ["Dy", 0.054, 0.8506, 0.6694], ["O", 0.9061, 0.186, 0.8569], ["Dy", 0.1029, 0.6223, 0.7933], ["O", 0.2475, 0.1116, 0.8974], ["O", 0.4502, 0.3019, 0.6902], ["O", 0.6567, 0.8877, 0.8329], ["O", 0.6911, 0.8395, 0.6325], ["Al", 0.0645, 0.0122, 0.8244], ["O", 0.8331, 0.829, 0.6726], ["O", 0.4748, 0.4957, 0.962], ["O", 0.6179, 0.0515, 0.8705], ["O", 0.2413, 0.6529, 0.7597], ["O", 0.2461, 0.0905, 0.7331], ["O", 0.8489, 0.1727, 0.9574], ["O", 0.8384, 0.6592, 0.9579], ["O", 0.8109, 0.6332, 0.634], ["Al", 0.5079, 0.1705, 0.9502], ["O", 0.2062, 0.3526, 0.8656], ["O", 0.3042, 0.6585, 0.6348], ["O", 0.3822, 0.0273, 0.869], ["O", 0.3692, 0.233, 0.6305], ["O", 0.9451, 0.5122, 0.8533], ["O", 0.0164, 0.5294, 0.9632], ["O", 0.7546, 0.9079, 0.8887], ["Al", 0.4675, 0.5892, 0.7789], ["O", 0.3816, 0.7017, 0.9636], ["Dy", 0.0348, 0.3832, 0.9358], ["Al", 0.3706, 0.0601, 0.7505], ["Al", 0.8578, 0.9655, 0.649], ["Dy", 0.8603, 0.0139, 0.9314], ["O", 0.0951, 0.6714, 0.676], ["Al", 0.432, 0.2138, 0.8905], ["Dy", 0.4633, 0.1323, 0.6562], ["O", 0.0243, 0.54, 0.9085], ["O", 0.9023, 0.1328, 0.6568], ["Dy", 0.4237, 0.7318, 0.8361], ["O", 0.5463, 0.2919, 0.8614], ["O", 0.2505, 0.0324, 0.6768], ["O", 0.8907, 0.0154, 0.7423], ["O", 0.1044, 0.7955, 0.8869], ["Al", 0.087, 0.6291, 0.876], ["Al", 0.6144, 0.0518, 0.7182], ["O", 0.2394, 0.6252, 0.8673], ["Al", 0.7632, 0.6065, 0.7764], ["Al", 0.9856, 0.5067, 0.6915], ["O", 0.3423, 0.455, 0.7573], ["O", 0.796, 0.7678, 0.7588], ["Dy", 0.0294, 0.7024, 0.9346]]}, "structure_after_r2scan": {"lattice_angstrom": [[9.567, 5.524, 0.0], [-9.567, 5.524, 0.0], [0.0, 0.0, 47.275]], "sites_fractional": [["Ga", 0.9929, 0.4972, 0.591], ["Ga", 0.1663, 0.8347, 0.593], ["Ga", 0.0042, 0.9966, 0.593], ["Ga", 0.1675, 0.3348, 0.5946], ["Ga", 0.3268, 0.661, 0.5949], ["Ga", 0.3345, 0.1778, 0.5936], ["Ga", 0.5054, 0.5028, 0.5917], ["Ga", 0.6638, 0.8311, 0.5913], ["Ga", 0.4973, 0.9922, 0.5966], ["Ga", 0.6603, 0.3257, 0.5923], ["Ga", 0.8327, 0.6667, 0.5931], ["Ga", 0.8406, 0.1635, 0.5979], ["N", 0.164, 0.6641, 0.5794], ["N", 0.3357, 0.0054, 0.5815], ["N", 0.1645, 0.1677, 0.5798], ["N", 0.3334, 0.4994, 0.5802], ["N", 0.4942, 0.8273, 0.5805], ["N", 0.502, 0.3358, 0.5781], ["N", 0.6713, 0.6704, 0.5784], ["N", 0.8345, 0.9999, 0.5805], ["N", 0.6699, 0.1591, 0.5823], ["N", 0.8269, 0.4978, 0.5791], ["N", 0.9986, 0.8295, 0.579], ["N", 0.9973, 0.3305, 0.581], ["Ga", 0.1671, 0.6668, 0.5385], ["Ga", 0.3343, 0.0013, 0.5396], ["Ga", 0.1667, 0.1671, 0.5388], ["Ga", 0.333, 0.5002, 0.539], ["Ga", 0.4983, 0.8324, 0.5391], ["Ga", 0.5002, 0.3337, 0.5378], ["Ga", 0.6678, 0.6671, 0.5379], ["Ga", 0.834, 0.0012, 0.539], ["Ga", 0.6677, 0.1646, 0.54], ["Ga", 0.832, 0.5001, 0.5382], ["Ga", 0.9996, 0.8325, 0.5383], ["Ga", 0.9991, 0.3316, 0.5392], ["N", 0.0, 0.5, 0.525], ["N", 0.1667, 0.8333, 0.525], ["N", 0.0, 0.0, 0.525], ["N", 0.1667, 0.3333, 0.525], ["N", 0.3333, 0.6667, 0.525], ["N", 0.3333, 0.1667, 0.525], ["N", 0.5, 0.5, 0.525], ["N", 0.6667, 0.8333, 0.525], ["N", 0.5, 0.0, 0.525], ["N", 0.6667, 0.3333, 0.525], ["N", 0.8333, 0.6667, 0.525], ["N", 0.8333, 0.1667, 0.525], ["Ga", 0.0, 0.5, 0.4836], ["Ga", 0.1667, 0.8333, 0.4836], ["Ga", 0.0, 0.0, 0.4836], ["Ga", 0.1667, 0.3333, 0.4836], ["Ga", 0.3333, 0.6667, 0.4836], ["Ga", 0.3333, 0.1667, 0.4836], ["Ga", 0.5, 0.5, 0.4836], ["Ga", 0.6667, 0.8333, 0.4836], ["Ga", 0.5, 0.0, 0.4836], ["Ga", 0.6667, 0.3333, 0.4836], ["Ga", 0.8333, 0.6667, 0.4836], ["Ga", 0.8333, 0.1667, 0.4836], ["N", 0.1667, 0.6667, 0.4701], ["N", 0.3333, 1.0, 0.4701], ["N", 0.1667, 0.1667, 0.4701], ["N", 0.3333, 0.5, 0.4701], ["N", 0.5, 0.8333, 0.4701], ["N", 0.5, 0.3333, 0.4701], ["N", 0.6667, 0.6667, 0.4701], ["N", 0.8333, 1.0, 0.4701], ["N", 0.6667, 0.1667, 0.4701], ["N", 0.8333, 0.5, 0.4701], ["N", 0.0, 0.8333, 0.4701], ["N", 1.0, 0.3333, 0.4701], ["Ga", 0.1667, 0.6667, 0.4287], ["Ga", 0.3333, 1.0, 0.4287], ["Ga", 0.1667, 0.1667, 0.4287], ["Ga", 0.3333, 0.5, 0.4287], ["Ga", 0.5, 0.8333, 0.4287], ["Ga", 0.5, 0.3333, 0.4287], ["Ga", 0.6667, 0.6667, 0.4287], ["Ga", 0.8333, 1.0, 0.4287], ["Ga", 0.6667, 0.1667, 0.4287], ["Ga", 0.8333, 0.5, 0.4287], ["Ga", 0.0, 0.8333, 0.4287], ["Ga", 1.0, 0.3333, 0.4287], ["N", 0.0, 0.5, 0.4151], ["N", 0.1667, 0.8333, 0.4151], ["N", 0.0, 0.0, 0.4151], ["N", 0.1667, 0.3333, 0.4151], ["N", 0.3333, 0.6667, 0.4151], ["N", 0.3333, 0.1667, 0.4151], ["N", 0.5, 0.5, 0.4151], ["N", 0.6667, 0.8333, 0.4151], ["N", 0.5, 0.0, 0.4151], ["N", 0.6667, 0.3333, 0.4151], ["N", 0.8333, 0.6667, 0.4151], ["N", 0.8333, 0.1667, 0.4151], ["Ga", 0.0, 0.5, 0.3737], ["Ga", 0.1667, 0.8333, 0.3737], ["Ga", 0.0, 0.0, 0.3737], ["Ga", 0.1667, 0.3333, 0.3737], ["Ga", 0.3333, 0.6667, 0.3737], ["Ga", 0.3333, 0.1667, 0.3737], ["Ga", 0.5, 0.5, 0.3737], ["Ga", 0.6667, 0.8333, 0.3737], ["Ga", 0.5, 0.0, 0.3737], ["Ga", 0.6667, 0.3333, 0.3737], ["Ga", 0.8333, 0.6667, 0.3737], ["Ga", 0.8333, 0.1667, 0.3737], ["N", 0.1667, 0.6667, 0.3602], ["N", 0.3333, 1.0, 0.3602], ["N", 0.1667, 0.1667, 0.3602], ["N", 0.3333, 0.5, 0.3602], ["N", 0.5, 0.8333, 0.3602], ["N", 0.5, 0.3333, 0.3602], ["N", 0.6667, 0.6667, 0.3602], ["N", 0.8333, 1.0, 0.3602], ["N", 0.6667, 0.1667, 0.3602], ["N", 0.8333, 0.5, 0.3602], ["N", 0.0, 0.8333, 0.3602], ["N", 1.0, 0.3333, 0.3602], ["H", 0.3333, 1.0, 0.3386], ["H", 0.1667, 0.1667, 0.3386], ["H", 0.3333, 0.5, 0.3386], ["H", 0.5, 0.8333, 0.3386], ["H", 0.6667, 0.6667, 0.3386], ["H", 0.6667, 0.1667, 0.3386], ["H", 0.8333, 0.5, 0.3386], ["H", 0.0, 0.8333, 0.3386], ["H", 1.0, 0.3333, 0.3386], ["Ga", 0.0014, 0.5036, 0.0004], ["Ga", 0.1737, 0.8349, 0.9994], ["Ga", 0.0042, 0.0002, 0.9961], ["Ga", 0.1641, 0.3327, 0.0009], ["Ga", 0.3343, 0.6657, 0.0019], ["Ga", 0.3332, 0.1666, 0.0008], ["Ga", 0.4936, 0.4961, 0.0003], ["Ga", 0.6682, 0.8337, 0.0074], ["Ga", 0.5039, 0.0057, 0.0029], ["Ga", 0.6681, 0.3382, 0.999], ["Ga", 0.8365, 0.6663, 0.9967], ["Ga", 0.8359, 0.1712, 0.9963], ["N", 0.1706, 0.6691, 0.0144], ["N", 0.3343, 0.0007, 0.0147], ["N", 0.1652, 0.1644, 0.0133], ["N", 0.3319, 0.5003, 0.0147], ["N", 0.5021, 0.8362, 0.0148], ["N", 0.5002, 0.3347, 0.0141], ["N", 0.6679, 0.6651, 0.0125], ["N", 0.8368, 0.0028, 0.012], ["N", 0.6723, 0.1721, 0.013], ["N", 0.8327, 0.5024, 0.0133], ["N", 0.0031, 0.8332, 0.0114], ["N", 0.9969, 0.3335, 0.0136], ["Ga", 0.1665, 0.667, 0.0551], ["Ga", 0.3323, 0.9999, 0.0554], ["Ga", 0.1664, 0.166, 0.0544], ["Ga", 0.3327, 0.4995, 0.0554], ["Ga", 0.4988, 0.8337, 0.0563], ["Ga", 0.5002, 0.333, 0.0548], ["Ga", 0.6674, 0.6641, 0.055], ["Ga", 0.8369, 0.0036, 0.0546], ["Ga", 0.669, 0.1689, 0.0544], ["Ga", 0.833, 0.5002, 0.0543], ["Ga", 0.0004, 0.8334, 0.0534], ["Ga", 0.9992, 0.3334, 0.0544], ["N", 0.0, 0.5, 0.0685], ["N", 0.1667, 0.8333, 0.0685], ["N", 0.0, 0.0, 0.0685], ["N", 0.1667, 0.3333, 0.0685], ["N", 0.3333, 0.6667, 0.0685], ["N", 0.3333, 0.1667, 0.0685], ["N", 0.5, 0.5, 0.0685], ["N", 0.6667, 0.8333, 0.0685], ["N", 0.5, 0.0, 0.0685], ["N", 0.6667, 0.3333, 0.0685], ["N", 0.8333, 0.6667, 0.0685], ["N", 0.8333, 0.1667, 0.0685], ["Ga", 0.0, 0.5, 0.1099], ["Ga", 0.1667, 0.8333, 0.1099], ["Ga", 0.0, 0.0, 0.1099], ["Ga", 0.1667, 0.3333, 0.1099], ["Ga", 0.3333, 0.6667, 0.1099], ["Ga", 0.3333, 0.1667, 0.1099], ["Ga", 0.5, 0.5, 0.1099], ["Ga", 0.6667, 0.8333, 0.1099], ["Ga", 0.5, 0.0, 0.1099], ["Ga", 0.6667, 0.3333, 0.1099], ["Ga", 0.8333, 0.6667, 0.1099], ["Ga", 0.8333, 0.1667, 0.1099], ["N", 0.1667, 0.6667, 0.1234], ["N", 0.3333, 1.0, 0.1234], ["N", 0.1667, 0.1667, 0.1234], ["N", 0.3333, 0.5, 0.1234], ["N", 0.5, 0.8333, 0.1234], ["N", 0.5, 0.3333, 0.1234], ["N", 0.6667, 0.6667, 0.1234], ["N", 0.8333, 1.0, 0.1234], ["N", 0.6667, 0.1667, 0.1234], ["N", 0.8333, 0.5, 0.1234], ["N", 0.0, 0.8333, 0.1234], ["N", 1.0, 0.3333, 0.1234], ["Ga", 0.1667, 0.6667, 0.1648], ["Ga", 0.3333, 1.0, 0.1648], ["Ga", 0.1667, 0.1667, 0.1648], ["Ga", 0.3333, 0.5, 0.1648], ["Ga", 0.5, 0.8333, 0.1648], ["Ga", 0.5, 0.3333, 0.1648], ["Ga", 0.6667, 0.6667, 0.1648], ["Ga", 0.8333, 1.0, 0.1648], ["Ga", 0.6667, 0.1667, 0.1648], ["Ga", 0.8333, 0.5, 0.1648], ["Ga", 0.0, 0.8333, 0.1648], ["Ga", 1.0, 0.3333, 0.1648], ["N", 0.0, 0.5, 0.1784], ["N", 0.1667, 0.8333, 0.1784], ["N", 0.0, 0.0, 0.1784], ["N", 0.1667, 0.3333, 0.1784], ["N", 0.3333, 0.6667, 0.1784], ["N", 0.3333, 0.1667, 0.1784], ["N", 0.5, 0.5, 0.1784], ["N", 0.6667, 0.8333, 0.1784], ["N", 0.5, 0.0, 0.1784], ["N", 0.6667, 0.3333, 0.1784], ["N", 0.8333, 0.6667, 0.1784], ["N", 0.8333, 0.1667, 0.1784], ["Ga", 0.0, 0.5, 0.2197], ["Ga", 0.1667, 0.8333, 0.2197], ["Ga", 0.0, 0.0, 0.2197], ["Ga", 0.1667, 0.3333, 0.2197], ["Ga", 0.3333, 0.6667, 0.2197], ["Ga", 0.3333, 0.1667, 0.2197], ["Ga", 0.5, 0.5, 0.2197], ["Ga", 0.6667, 0.8333, 0.2197], ["Ga", 0.5, 0.0, 0.2197], ["Ga", 0.6667, 0.3333, 0.2197], ["Ga", 0.8333, 0.6667, 0.2197], ["Ga", 0.8333, 0.1667, 0.2197], ["N", 0.1667, 0.6667, 0.2333], ["N", 0.3333, 1.0, 0.2333], ["N", 0.1667, 0.1667, 0.2333], ["N", 0.3333, 0.5, 0.2333], ["N", 0.5, 0.8333, 0.2333], ["N", 0.5, 0.3333, 0.2333], ["N", 0.6667, 0.6667, 0.2333], ["N", 0.8333, 1.0, 0.2333], ["N", 0.6667, 0.1667, 0.2333], ["N", 0.8333, 0.5, 0.2333], ["N", 0.0, 0.8333, 0.2333], ["N", 1.0, 0.3333, 0.2333], ["H", 0.3333, 1.0, 0.2549], ["H", 0.1667, 0.1667, 0.2549], ["H", 0.3333, 0.5, 0.2549], ["H", 0.5, 0.8333, 0.2549], ["H", 0.6667, 0.6667, 0.2549], ["H", 0.6667, 0.1667, 0.2549], ["H", 0.8333, 0.5, 0.2549], ["H", 0.0, 0.8333, 0.2549], ["H", 1.0, 0.3333, 0.2549], ["O", 0.3989, 0.8399, 0.9134], ["O", 0.9762, 0.5197, 0.7267], ["O", 0.7289, 0.5053, 0.7454], ["Dy", 0.1611, 0.3359, 0.7876], ["Dy", 0.7276, 0.479, 0.8476], ["Al", 0.9088, 0.3368, 0.8367], ["Al", 0.2952, 0.5131, 0.8807], ["O", 0.1305, 0.1383, 0.7977], ["O", 0.6233, 0.9253, 0.6989], ["O", 0.0238, 0.3905, 0.6816], ["Dy", 0.164, 0.4694, 0.7239], ["Al", 0.5551, 0.1493, 0.846], ["O", 0.4488, 0.3408, 0.9137], ["Al", 0.7348, 0.0031, 0.858], ["O", 0.9429, 0.7743, 0.716], ["O", 0.026, 0.2953, 0.7512], ["O", 0.3127, 0.5674, 0.8006], ["Al", 0.385, 0.7725, 0.7331], ["Al", 0.3042, 0.9586, 0.8099], ["O", 0.5022, 0.2105, 0.7521], ["O", 0.4745, 0.6239, 0.8706], ["O", 0.0404, 0.034, 0.8599], ["O", 0.4803, 0.0961, 0.8122], ["O", 0.2785, 0.4891, 0.9183], ["O", 0.4266, 0.9509, 0.7323], ["Al", 0.9126, 0.6298, 0.7385], ["O", 0.5873, 0.6903, 0.9253], ["O", 0.7146, 0.4737, 0.8023], ["O", 0.5042, 0.1328, 0.9138], ["O", 0.7169, 0.6072, 0.8875], ["O", 0.9905, 0.9678, 0.631], ["O", 0.7283, 0.2731, 0.8323], ["Al", 0.2415, 0.1566, 0.6981], ["O", 0.4834, 0.9693, 0.6351], ["Al", 0.6361, 0.7134, 0.8887], ["Al", 0.044, 0.2749, 0.6599], ["O", 0.2056, 0.8251, 0.9605], ["O", 0.1721, 0.9504, 0.8322], ["Dy", 0.6641, 0.244, 0.7841], ["Dy", 0.7298, 0.8064, 0.7174], ["O", 0.0173, 0.1856, 0.9097], ["O", 0.1447, 0.8082, 0.6307], ["Al", 0.0498, 0.1886, 0.872], ["Al", 0.8557, 0.1542, 0.7519], ["O", 0.0172, 0.4026, 0.8074], ["Al", 0.6775, 0.6843, 0.6497], ["O", 0.6392, 0.3274, 0.9604], ["O", 0.9972, 0.9955, 0.9576], ["O", 0.344, 0.1585, 0.9621], ["Al", 0.367, 0.845, 0.9484], ["Dy", 0.61, 0.3378, 0.7145], ["Al", 0.4196, 0.5965, 0.9408], ["O", 0.2447, 0.9544, 0.7757], ["O", 0.9705, 0.5088, 0.6301], ["O", 0.1587, 0.3332, 0.9631], ["O", 0.5316, 0.5481, 0.629], ["Dy", 0.6387, 0.5109, 0.9313], ["O", 0.5717, 0.6168, 0.7915], ["O", 0.4933, 0.009, 0.9636], ["O", 0.7898, 0.4608, 0.6803], ["Dy", 0.3679, 0.404, 0.6577], ["Dy", 0.0232, 0.9182, 0.7613], ["O", 0.566, 0.1511, 0.6905], ["O", 0.9084, 0.8921, 0.8043], ["Al", 0.1359, 0.6545, 0.6432], ["O", 0.1514, 0.2395, 0.6834], ["O", 0.7313, 0.1879, 0.7349], ["O", 0.9925, 0.7005, 0.771], ["Dy", 0.7232, 0.8825, 0.787], ["O", 0.766, 0.1098, 0.7849], ["Al", 0.1739, 0.9639, 0.8705], ["Dy", 0.2394, 0.2381, 0.9321], ["Dy", 0.4777, 0.7892, 0.6662], ["Al", 0.4662, 0.985, 0.8927], ["O", 0.2914, 0.7973, 0.8161], ["O", 0.5619, 0.6419, 0.6785], ["O", 0.5219, 0.7594, 0.7513], ["O", 0.3371, 0.6813, 0.7004], ["O", 0.6581, 0.3263, 0.6309], ["O", 0.1706, 0.3553, 0.6331], ["Al", 0.8005, 0.477, 0.6437], ["Dy", 0.0311, 0.8408, 0.67], ["O", 0.8963, 0.1793, 0.855], ["Dy", 0.127, 0.6304, 0.7909], ["O", 0.2353, 0.1013, 0.8972], ["O", 0.4188, 0.2948, 0.6903], ["O", 0.6446, 0.8829, 0.8309], ["O", 0.68, 0.8361, 0.6312], ["Al", 0.0541, 0.0092, 0.8231], ["O", 0.8246, 0.8492, 0.6726], ["O", 0.4708, 0.4959, 0.9621], ["O", 0.6075, 0.0472, 0.8688], ["O", 0.2388, 0.6538, 0.7527], ["O", 0.2162, 0.0773, 0.7311], ["O", 0.8436, 0.1677, 0.9573], ["O", 0.8324, 0.6545, 0.9577], ["O", 0.8065, 0.6405, 0.6342], ["Al", 0.4989, 0.1659, 0.9492], ["O", 0.1969, 0.3475, 0.8664], ["O", 0.2925, 0.6562, 0.6341], ["O", 0.3725, 0.0265, 0.8679], ["O", 0.3582, 0.2377, 0.6302], ["O", 0.9411, 0.5029, 0.853], ["O", 0.0106, 0.5236, 0.9626], ["O", 0.7427, 0.9028, 0.8875], ["Al", 0.4285, 0.5966, 0.7713], ["O", 0.3765, 0.7002, 0.9632], ["Dy", 0.0297, 0.3777, 0.9348], ["Al", 0.3477, 0.0512, 0.7473], ["Al", 0.8468, 0.9696, 0.6456], ["Dy", 0.8517, 0.0097, 0.9305], ["O", 0.0729, 0.6633, 0.6761], ["Al", 0.4211, 0.2036, 0.8902], ["Dy", 0.4394, 0.1237, 0.6552], ["O", 0.023, 0.536, 0.9077], ["O", 0.8849, 0.1455, 0.6392], ["Dy", 0.4186, 0.7172, 0.8334], ["O", 0.5429, 0.2892, 0.8627], ["O", 0.2304, 0.0235, 0.6758], ["O", 0.8558, 0.9976, 0.7436], ["O", 0.0957, 0.7881, 0.8857], ["Al", 0.0828, 0.6234, 0.8749], ["Al", 0.5973, 0.0535, 0.7148], ["O", 0.2362, 0.622, 0.8656], ["Al", 0.7035, 0.5857, 0.777], ["Al", 0.9575, 0.4993, 0.6908], ["O", 0.3175, 0.448, 0.7515], ["O", 0.7807, 0.7498, 0.7591], ["Dy", 0.0226, 0.6953, 0.9336]]}, "definitions": "The barrier for holes is the channel's valence edge less the insulator's, and that for electrons is the insulator's conduction edge less the channel's. By our own rule, the glass's valence edge passes over one filled level for every 20 anions, which in oxides usually puts it 0.2 to 0.7 eV under the highest, and with nitrogen can put it further. Its conduction edge passes over up to as many empty levels that are spread over fewer than ten atoms.", "run_times": ["r²SCAN and HSE06 on the channel's crystal in our DFT code (4 atoms): 11 s on 16 vCPUs (Intel Xeon).", "melt, quench and vibrations of the glass with PET-MAD, 6 runs (110 atoms): 1,160 to 1,350 s each on 4 vCPUs (Intel Xeon).", "r²SCAN relaxation of the glass in our DFT code, 6 runs (110 atoms): 170 to 516 s each on 16 vCPUs (Intel Xeon).", "levels of the glass in our DFT code, once with HSE06 and twice with dielectric-dependent PBE0, 6 runs (110 atoms): 285 to 752 s each on 16 vCPUs (Intel Xeon).", "melt and quench of the insulator on the channel with PET-MAD, 10 runs (297 atoms): 552 to 1,743 s each on 16 vCPUs (AMD EPYC, Intel Xeon).", "r²SCAN relaxation of the stack in our DFT code, 10 runs (387 atoms): 544 to 1,242 s each on 16 vCPUs (Intel Xeon)."]}